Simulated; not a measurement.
{"formula": "Sb(SeO3)2", "space_group": "R3", "property": "optical response and colour of a metal", "method": {"name": "r²SCAN+rVV10", "program": "dft", "known_error": "In our tests on 21 metals, its reflectance near 633 nm missed the measured one by 4 percentage points in the median, but by 19 to 28 in copper, TiN and AuAl₂, and in an earlier test by 38 in VN."}, "notes": ["The spectrum is that of independent particles, without local fields or spin–orbit coupling. The free electrons' damping isn't calculated, but taken as 0.1 eV. The transitions between bands are smeared by 0.1 eV, and their lifetimes, which would smooth peaks and dips, are left out.", "A reflectance is a flat surface's at normal incidence, and the colour is that of its mirror reflection in daylight. They and ε are means over polarisations. The film is free-standing and has that mean ε, and the sunlight is AM1.5G. The sphere is far smaller than the wavelength, and a value for a range is a mean over photon energy.", "Local fields would change ε most for light polarised perpendicular to its layers.", "The lowest plasmon is taken as the first energy at which ε₁ rises through zero with an ε₂ under 2, or under 5 if that zero is sharp. The strongest peak of energy loss can lie far higher."], "values": {"unscreened_plasma_energy_of_free_electrons_eV": 1.86, "least_unscreened_plasma_energy_over_polarisations_eV": 0.75, "polarisation_of_plasmon_and_onset": "across c", "lowest_plasmon_eV": 1.0, "interband_onset_eV": 2.57, "width_of_clear_window_above_plasmon_eV": 1.57, "reflectance_percent": {"450 nm": 20, "550 nm": 17, "633 nm": 14, "650 nm": 13}, "permittivity_at_633_nm": {"ε1": 4.8, "ε2": 0.05}, "interband_ε2": {"0.5 eV": 0.0, "0.75 eV": 0.0, "1 eV": 0.0, "1.25 eV": 0.0, "1.5 eV": 0.0, "2 eV": 0.01, "3 eV": 3.1, "5 eV": 2.5}, "colour_CIELAB": {"L*": 47, "a*": -2, "b*": -7, "C*": 8}, "sunlight_absorbed_by_an_opaque_piece_percent": 81, "daylight_through_a_10_nm_film_percent": 89, "width_of_hyperbolic_range_eV": 0.56, "absorption_of_a_small_sphere_in_water_um2_per_um3": {"400 to 700 nm": 3.9, "700 to 1350 nm": 1.1}, "mean_interband_ε2_from_800_to_2500_nm": 0.0}, "structure": {"cell": {"a": 4.98, "c": 18.724}, "sites": [["Sb", "3a", 0, 0, 0], ["Se", "3a", 0, 0, 0.2253], ["Se", "3a", 0, 0, 0.4419], ["O", "9b", 0.028, 0.6807, 0.9302], ["O", "9b", 0.0287, 0.3475, 0.0701]], "relaxed_in": "r²SCAN+rVV10", "starting_structure": "a calculated one from the Alexandria database"}, "ground_state": {"method": "r²SCAN+rVV10", "program": "dft", "energy_above_hull_meV_per_atom": 127, "magnetic_order": "none"}, "notes_on_the_results": {"notes": ["The free electrons' plasma energy is 1.86 eV (2.2 across c and 0.7 along c). The plasmon is given for light polarised across c, where the crystal conducts best. With the transitions between bands, the lowest plasmon lies at 1.00 eV, where that polarisation's ε₁ rises through zero and ε₂, with the free electrons' part, is 0.49. By axis, the lowest plasmons are: 1.00 eV across c and 0.33 eV along c.", "Up to 8 eV, the mean ε₂ of the transitions between bands has local peaks of 3.6 at 3.2 eV and 3.1 at 5.6 eV. For light polarised across c, the ε₂ of the transitions between bands first reaches 1 at 2.57 eV. It stays under 1 from the plasmon up to 2.57 eV, which is a clear window of 1.57 eV.", "At 633 nm, depending on the polarisation, it reflects 12% across c and 17% along c, a contrast of 5 points.", "Between 0.5 and 5 eV, a small sphere of it in water absorbs with its most prominent peak at 0.77 eV, where its cross-section for each volume is 50 μm² per μm³ and ε is −3.4 + 1.1i for the polarisation that absorbs most. The sphere's plasmon needs ε₁ near −3.5 and a small ε₂.", "From 0.38 eV to 0.94 eV the crystal is hyperbolic: ε₁ is negative for one polarisation and positive for another, and in both larger in size than ε₂. The loss matters least at 0.58 eV, where ε is −9.5 + 2.5i across c and 3.1 + 0.28i along c. Its lower end is set by the positive ε₁, and just beyond it ε is 0.92 + 1.0i along c. Its upper end is set by the negative ε₁, and just beyond it ε is −0.53 + 0.57i across c."]}, "run_times": {"this_property": ["r²SCAN+rVV10 single point with independent-particle optics (9 atoms, 500 k-points, 84 bands, k·p interpolation between the k-points): 19 s on 16 vCPUs (AMD EPYC)."]}}